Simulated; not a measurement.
{"formula": "RbNaNiAs2", "space_group": "Cmcm", "property": "orbital make-up of the electronic states", "method": {"name": "r²SCAN, with Löwdin's projections of the states", "program": "our DFT code", "known_error": "In our tests on 61 crystals, our DFT code and VASP agreed within 0.05 eV on a centre and 1 point on a share nine times in ten, but another choice of orbitals often changes a share by 10 to 60% of itself, and typically moves a centre by 0.1 eV, or by 0.3 for an early metal's d and 0.7 for a metal's p."}, "notes": ["Our DFT code projects the states on free atoms' orbitals, made orthogonal by Löwdin's method, and our own script averages over energy, so counts and shares are approximate.", "A shell's centre is the mean energy of the middle 80% of its filled states, over all its element's atoms, and its marks are the means around their 10% and 90% points. Its count includes its share of the bonds, so a formally empty shell has one too.", "Energies are from the valence-band top, and states are counted down to −12 eV, or −17 for Rb 4p, As 4s and As 4p. A shell may have gaps between its marks, so its centre is a mean and needn't be a level. Weight in a distant band can pull a mark far out, and the centre too.", "The shares of the highest filled and the lowest empty state are means over any states that are degenerate with them. Those within 0.3 eV can differ, since a flatter band nearby can outweigh that state.", "The rest of the states lies in shells that aren't named, such as most elements' outer s, or in no orbital, as between the atoms. Most metals' empty p shells aren't projected on, so their neighbours' counts and shares take in part of that weight.", "These states are calculated without spin–orbit coupling, which would split Rb 4p."], "caution": "The crystal's structure or ground state is in some doubt; see the notes after the results.", "values": {"filled_shells": {"Rb 4p": {"electrons_per_atom": 6.0, "centre_eV": -12.44, "lower_mark_eV": -12.8, "upper_mark_eV": -12.3}, "Ni 3d": {"electrons_per_atom": 8.9, "centre_eV": -1.59, "lower_mark_eV": -3.3, "upper_mark_eV": -0.7}, "As 4s": {"electrons_per_atom": 1.7, "centre_eV": -11.06, "lower_mark_eV": -13.4, "upper_mark_eV": -7.7}, "As 4p": {"electrons_per_atom": 4.0, "centre_eV": -3.17, "lower_mark_eV": -5.9, "upper_mark_eV": -1.1}}, "shares_within_0.3_eV_of_the_valence_band_top_percent": {"Ni 3d": 82, "As 4p": 12, "the rest": 5}, "shares_within_0.3_eV_of_the_conduction_band_bottom_percent": {"As 4p": 66, "Ni 3d": 12, "As 4s": 5, "the rest": 18}, "shares_of_the_highest_filled_state_percent": {"Ni 3d": 86, "As 4p": 11, "the rest": 3}, "shares_of_the_lowest_empty_state_percent": {"As 4p": 51, "As 4s": 17, "Ni 3d": 1, "the rest": 31}}, "structure": {"cell": {"a": 6.769, "b": 12.556, "c": 5.686}, "sites": [["Rb", "4c", 0, 0.3928, 0.25], ["Na", "4c", 0, 0.7982, 0.25], ["Ni", "4a", 0, 0, 0], ["As", "8g", 0.1785, 0.1126, 0.25]], "relaxed_in": "r²SCAN", "starting_structure": "a calculated one, made by putting other elements into a structure from the Materials Project or the Crystallography Open Database and relaxing it with the learned potential PET-OMat"}, "ground_state": {"method": "r²SCAN", "program": "our DFT code", "energy_above_hull_meV_per_atom": 0, "magnetic_order": "none"}, "notes_on_the_results": {"notes": ["The highest energy at which Rb 4p holds most of the states is −12.12 eV, and the next band begins 2.15 eV above that.", "The remaining notes are on the crystal's structure and ground state.", "In r²SCAN, a gap as narrow as this crystal's is often half the real one, or less."]}, "run_times": {"this_property": ["Our DFT code, r²SCAN single point with density of states (10 atoms, 5×5×5 k-mesh, 10×10×10 k-mesh for the density of states): 53 s on 16 vCPUs (Intel Xeon)."]}}